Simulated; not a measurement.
{"formula": "Ca2ZnMnO5", "space_group": "Cmc2_1", "property": "Bader charges", "method": {"name": "r²SCAN+U (U = 1.7 eV on Mn), with Bader's analysis of the density", "program": "our DFT code", "known_error": "In our tests on over 100 crystals, our DFT code's and VASP's mean charges of an element differed by 0.01 e in the median, and by about 0.3 e at most, in perchlorates, where our DFT code's match a calculation with all the electrons."}, "notes": ["Sites are numbered by element in the order of the structure's list, and are given only where an element's atoms differ by 0.05 e or more.", "A Bader charge is not an oxidation state: in a salt it's usually smaller, and in an alloy it also counts how the atoms share the space.", "Our own script averages the atoms' charges, and gives any maximum of the density on a bond between two like atoms of a non-metal or metalloid to those atoms.", "The remaining notes are on the crystal's structure and ground state.", "In our tests on oxides, the gap in r²SCAN with a U missed measured ones by 0.5 eV on average, and was about as often too wide as too narrow.", "r²SCAN+U can choose the wrong magnetic order, or give one to a crystal that really has none."], "caution": "The crystal's structure or ground state is in some doubt; see the notes after the results.", "structure": {"cell": {"a": 3.092, "b": 13.151, "c": 10.286}, "sites": [["Ca", "4a", 0, 0.0853, 0], ["Ca", "4a", 0, 0.1344, 0.3587], ["Zn", "4a", 0, 0.4496, 0.2125], ["Mn", "4a", 0, 0.2263, 0.6311], ["O", "4a", 0, 0.0797, 0.6037], ["O", "4a", 0, 0.2637, 0.0067], ["O", "4a", 0, 0.2905, 0.2472], ["O", "4a", 0, 0.366, 0.6622], ["O", "4a", 0, 0.4978, 0.8813]], "relaxed_in": "r²SCAN+U (U = 1.7 eV on Mn)", "starting_structure": "a calculated one from the Alexandria database"}, "values": {"mean_charges_e": {"Ca": 1.57, "Zn": 1.25, "Mn": 1.94, "O": -1.27}, "charges_of_unlike_sites_e": {"O1": -1.26, "O2": -1.22, "O3": -1.17, "O4": -1.29, "O5": -1.39}, "mean_basin_volumes_Å3": {"Ca": 11.4, "Zn": 9.9, "Mn": 7.2, "O": 12.9}}, "ground_state": {"method": "r²SCAN+U", "program": "our DFT code", "energy_above_hull_meV_per_atom": 85, "magnetic_order": "ferromagnetic", "kind_of_order_is_decided_in_this_method": false}, "notes_on_the_results": {"notes": ["The remaining notes are on the crystal's structure and ground state.", "The magnetic order is undecided, since the lowest states are too close to rank with confidence.", "The gap depends on the order: in r²SCAN+U and on the same k-points, another state, with opposed spins and no net moment, has a gap that is 0.06 eV wider."]}, "run_times": {"this_property": ["Our DFT code, r²SCAN+U single point with Bader charges (18 atoms, 192 k-points, spin-polarised): 41 s on 16 vCPUs (AMD EPYC)."]}}